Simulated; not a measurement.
{"series": "Core levels of the products of the adsorption of the hydrides of Si, P, S and Cl on bare monoclinic HfO₂(001)", "what_changes": "the element", "about": "These values are gathered from the members' own records, and the series may have further members that aren't given here. A pair of members is compared in the methods that have both. The methods disagree on it if two put it in opposite orders, each by more than any stated margin, and it's otherwise too close to tell if one is within that margin. Signs are counted likewise. A percentage is null where the mean size is within the margin. Agreement between methods doesn't show that they're right.", "quantities": [{"quantity": "shift of the named atom's line from the free molecule's, in eV", "methods_and_checks": ["Plane-wave PAW DFT in VASP 6.6.1, as the difference of total energies with and without a core hole, corrected on a surface for the hole's periodic images. Each functional takes the same structure, which r²SCAN+rVV10 in our DFT code relaxed, mostly from a learned potential's proposal. Each element's binding energies are tied to one measured line, so the functionals' agreement on their size shows little, and it's their changes between members that test them. The runs have a frozen core, and on our test molecules r²SCAN's 2p shifts of Al, Si, P and S were on average 6 to 7% larger than all-electron PySCF's, by up to 0.6 eV, and some metals' were off by as large a share or more. A small shift whose initial- and final-state parts nearly cancel can be off by a larger one. A member with unlike atoms of an element gives the sort that its note names. Unless the quantity names an element, that atom can be of another element from one member to the next, as the one that binds comes first. Outside metals each face has its own zero, its vacuum level, so a change of binding energy between faces includes that of their potentials, and spectra wouldn't show it as it stands. Members can differ in their site and coverage, and their own records have the known errors."], "members": [{"member": "SiH4", "note": "2p3/2 of Si in SiH3, bonded to 3 H, and to O of the surface; counted from free SiH4's Si bonded to 4 H; its sort is unchecked against measurements", "r²SCAN": 0.45, "HSE06": 0.52, "PBEsol": 0.32}, {"member": "H2S", "note": "2p3/2 of S in SH, bonded to H, and to Hf of the surface; counted from free H2S's S bonded to 2 H; its sort is unchecked against measurements", "r²SCAN": -2.49, "HSE06": -2.47, "PBEsol": -2.44}, {"member": "HCl", "note": "2p3/2 of Cl, bonded to Hf of the surface; counted from free HCl's Cl bonded to H; its sort is unchecked against measurements", "r²SCAN": -2.95, "HSE06": -2.94, "PBEsol": -2.93}], "agreement": {"margin": 0.1, "all methods": {"on_each_member's_sign": {"agree": 3, "disagree": 0}, "on_each_pair's_order": {"agree": 3, "disagree": 0}}, "HSE06 against r²SCAN": {"on_each_member's_sign": {"agree": 3, "disagree": 0}, "on_each_pair's_order": {"agree": 3, "disagree": 0}, "mean_difference": 0.0333, "mean_absolute_difference_as_percent_of_the_mean_size": 1.7, "mean_absolute_difference_in_changes_between_members_as_percent_of_their_mean_size": 1.8}, "PBEsol against r²SCAN": {"on_each_member's_sign": {"agree": 3, "disagree": 0}, "on_each_pair's_order": {"agree": 3, "disagree": 0}, "mean_difference": -0.02, "mean_absolute_difference_as_percent_of_the_mean_size": 3.4, "mean_absolute_difference_in_changes_between_members_as_percent_of_their_mean_size": 5.3}}}, {"quantity": "shift from the substrate's own line, of a surface atom that the species has changed, in eV", "methods_and_checks": ["Plane-wave PAW DFT in VASP 6.6.1, as the difference of total energies with and without a core hole, corrected on a surface for the hole's periodic images. Each functional takes the same structure, which r²SCAN+rVV10 in our DFT code relaxed, mostly from a learned potential's proposal. Each element's binding energies are tied to one measured line, so the functionals' agreement on their size shows little, and it's their changes between members that test them. The runs have a frozen core, and on our test molecules r²SCAN's 2p shifts of Al, Si, P and S were on average 6 to 7% larger than all-electron PySCF's, by up to 0.6 eV, and some metals' were off by as large a share or more. A small shift whose initial- and final-state parts nearly cancel can be off by a larger one. A member with unlike atoms of an element gives the sort that its note names. Unless the quantity names an element, that atom can be of another element from one member to the next, as the one that binds comes first. Outside metals each face has its own zero, its vacuum level, so a change of binding energy between faces includes that of their potentials, and spectra wouldn't show it as it stands. Members can differ in their site and coverage, and their own records have the known errors."], "members": [{"member": "SiH4", "note": "1s of surface O bonded to 2 Hf, and to Si of the species; its sort is unchecked against measurements", "r²SCAN": 1.44, "HSE06": 1.43, "PBEsol": 1.33}, {"member": "H2S", "note": "4f7/2 of surface Hf bonded to 4 O, and to S of the species; its sort is unchecked against measurements", "r²SCAN": -0.22, "HSE06": -0.23, "PBEsol": -0.18}, {"member": "HCl", "note": "4f7/2 of surface Hf bonded to 4 O, and to Cl of the species; its sort is unchecked against measurements", "r²SCAN": -0.04, "HSE06": -0.04, "PBEsol": -0.01}], "agreement": {"margin": 0.1, "all methods": {"on_each_member's_sign": {"agree": 2, "disagree": 0, "too_close_to_tell": 1}, "on_each_pair's_order": {"agree": 3, "disagree": 0}}, "HSE06 against r²SCAN": {"on_each_member's_sign": {"agree": 2, "disagree": 0, "too_close_to_tell": 1}, "on_each_pair's_order": {"agree": 3, "disagree": 0}, "mean_difference": -0.00667, "mean_absolute_difference_as_percent_of_the_mean_size": 1.2, "mean_absolute_difference_in_changes_between_members_as_percent_of_their_mean_size": 0.6}, "PBEsol against r²SCAN": {"on_each_member's_sign": {"agree": 2, "disagree": 0, "too_close_to_tell": 1}, "on_each_pair's_order": {"agree": 3, "disagree": 0}, "mean_difference": -0.0133, "mean_absolute_difference_as_percent_of_the_mean_size": 10.6, "mean_absolute_difference_in_changes_between_members_as_percent_of_their_mean_size": 9.0}}}]}